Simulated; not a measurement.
{"formula": "Ba4Sn3O10", "space_group": "I4/mmm", "property": "Seebeck coefficient against doping and temperature", "of": {"carriers": "electrons"}, "method": {"name": "Boltzmann equation at a constant relaxation time, on HSE06's bands with spin–orbit coupling, as our own script fitted them to its levels and r²SCAN's", "program": "The DFT code and BoltzTraP2 26.3.1", "known_error": "In our only tests with gaps over 1 eV in r²SCAN, on three oxides and TiCoSb, whose gaps reach 2.2 eV, it fell short of all 14 measured coefficients, typically by a third. Our checks add no k-points between the lines that a note describes, so a value can occasionally be off by several times what they show, above all where many bands cross near an edge, as in a supercell."}, "notes": ["Each mass is that of one parabolic band with as many electrons and the same conductivity or Seebeck coefficient.", "The values without an axis are for grains of all orientations side by side.", "While one sign of carrier conducts, the coefficient depends on how the relaxation time changes with energy, and not on its length. The second set of values has scattering in proportion to the density of states, which in doped crystals missed measurements by more, nearly always falling short, and sometimes had the wrong sign.", "The highest power factor is sought among the dopings of 10¹⁷ to 10²¹ per cm³ that give the coefficient the carriers' own sign, and leave the Fermi level within 0.5 eV of the gap.", "Doping only moves the Fermi level in the static crystal's bands, which is crude at 10²¹ per cm³. Phonon drag and polarons are left out, and whether the crystal can be so doped or so heated isn't calculated.", "The remaining notes are on the crystal's structure and ground state.", "The gap of an oxide of Zn, Cd, In or tetravalent Sn in r²SCAN is often half the real one."], "caution": "Some of these results are doubtful; see the notes after them.", "values": {"net_doping_per_cm3": [1e+18, 1e+19, 1e+20, 1e+21], "seebeck_coefficient_microvolt_per_K": {"300 K": [-364, -180, -52, null], "600 K": [-457, -263, -95, null], "900 K": [-506, -310, -126, null]}, "seebeck_coefficient_with_scattering_by_density_of_states_microvolt_per_K": {"300 K": [-312, -131, -45, null], "600 K": [-407, -217, -81, null], "900 K": [-467, -274, -112, null]}, "seebeck_coefficient_by_axis_microvolt_per_K": {"a": {"300 K": [-369, -185, -56, null], "600 K": [-464, -270, -99, null], "900 K": [-512, -316, -131, null]}, "c": {"300 K": [-341, -151, 1, null], "600 K": [-403, -206, -20, null], "900 K": [-436, -238, -43, null]}}, "conductivity_over_relaxation_time_1e18_per_ohm_m_s": {"300 K": [0.081, 0.79, 6.8, null], "600 K": [0.075, 0.74, 6.7, null], "900 K": [0.071, 0.7, 6.5, null]}, "conductivity_over_relaxation_time_by_axis_1e18_per_ohm_m_s": {"a": {"300 K": [0.1, 1.0, 9.6, null], "600 K": [0.099, 0.98, 9.5, null], "900 K": [0.097, 0.96, 9.3, null]}, "c": {"300 K": [0.038, 0.35, 1.2, null], "600 K": [0.026, 0.24, 1.1, null], "900 K": [0.019, 0.17, 0.92, null]}}, "fermi_level_above_the_conduction_band_bottom_eV": {"300 K": [-0.04, 0.03, 0.19, null], "600 K": [-0.15, -0.02, 0.18, null], "900 K": [-0.27, -0.08, 0.17, null]}, "conductivity_mass_in_electron_masses": {"300 K": [0.35, 0.36, 0.42, null], "600 K": [0.38, 0.38, 0.42, null], "900 K": [0.4, 0.4, 0.43, null]}, "seebeck_mass_in_electron_masses": {"300 K": [0.37, 0.37, 0.38, null], "600 K": [0.38, 0.38, 0.36, null], "900 K": [0.37, 0.37, 0.35, null]}, "highest_power_factor_over_relaxation_time_1e10_W_per_m_K2_s": {"300 K": 2.7, "600 K": 6.9, "900 K": 11}, "doping_at_that_power_factor_per_cm3": {"300 K": 2e+19, "600 K": 4e+19, "900 K": 7e+19}, "seebeck_coefficient_at_that_power_factor_microvolt_per_K": {"300 K": -129, "600 K": -148, "900 K": -158}, "gap_of_these_bands_eV": 3.14}, "structure": {"cell": {"a": 4.143, "c": 29.83}, "sites": [["Ba", "4e", 0, 0, 0.2969], ["Ba", "4e", 0, 0, 0.4313], ["Sn", "2a", 0, 0, 0], ["Sn", "4e", 0, 0, 0.1387], ["O", "4c", 0, 0.5, 0], ["O", "4e", 0, 0, 0.0692], ["O", "4e", 0, 0, 0.2078], ["O", "8g", 0, 0.5, 0.1379]], "relaxed_in": "r²SCAN", "starting_structure": "a calculated one from the Alexandria database"}, "ground_state": {"method": "r²SCAN", "program": "dft", "energy_above_hull_meV_per_atom": 0, "magnetic_order": "none"}, "notes_on_the_results": {"notes": ["The bands are r²SCAN's, corrected by a fit to HSE06's own levels at 36 k-points. Near the edges the fit misses a point that is left out of it by about 7 meV, on average.", "The bands have a gap of 3.14 eV.", "The sums count the calculated bands' states within 1.2 eV of the band edges, with BoltzTraP2's limit on the Fermi function's argument (fd._FD_XMAX) set to 60. For the second set, our script finds the mean squared velocity at each energy in bins of 0.005 meV, on up to eight randomly shifted k-meshes.", "BoltzTraP2 interpolated the bands from 132 k-points that symmetry leaves distinct, and misses further points near the edges by about 4 meV. The crystal's lattice planes lie up to 14.9 Å apart, so each k-point near a band edge was put on a line of 12 across the zone, at right angles to those planes. As a check, the sums were repeated with lines of half as many, and with a Fourier series that is smoother from one line to the next, each time with other random shifts. That changes the given tables of Seebeck coefficients and conductivities by 1% or less, with a coefficient's size taken as at least 86 μV/K and at most 500.", "A null Seebeck coefficient at one doping is where the Fermi level would lie over 0.5 eV beyond the gap, which wasn't calculated."]}, "run_times": {"this_property": ["r²SCAN+SOC single point with band energies, 5 runs (17 atoms, 49 k-points): from 10 s (bands at 7 k-points) to 34 s (bands at 94 k-points) on 16 vCPUs, summing to 1.8 min.", "Gaussian-process model of a hybrid's correction to the bands, 3 runs: 1 to 2 s each on 4 vCPUs (AMD EPYC), summing to 4 s.", "HSE06+SOC single point with band energies, 3 runs (17 atoms, 25 k-points, light settings): from 76 s (bands at 9 k-points) to 96 s (bands at 12 k-points) on 32 vCPUs (AMD EPYC), summing to 4.3 min.", "BoltzTraP2, band interpolation and Boltzmann transport, 3 runs (17 atoms, 17 bands): from 36 s (80 irreducible k-points) to 40 s (132 irreducible k-points) on 4 vCPUs (AMD EPYC), summing to 1.9 min.", "Together these used 2.9 vCPU-hours."]}}